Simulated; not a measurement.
{"formula": "ZrTi4Ir5", "space_group": "P4/mmm", "property": "optical response and colour of a metal", "method": {"name": "r²SCAN", "program": "dft", "known_error": "In our tests on 21 metals, its reflectance near 633 nm missed the measured one by 4 percentage points in the median, but by 19 to 28 in copper, TiN and AuAl₂, and in an earlier test by 38 in VN."}, "notes": ["The spectrum is that of independent particles, without local fields or spin–orbit coupling. The free electrons' damping isn't calculated, but taken as 0.1 eV. The transitions between bands are smeared by 0.1 eV, and their lifetimes, which would smooth peaks and dips, are left out.", "A reflectance is a flat surface's at normal incidence, and the colour is that of its mirror reflection in daylight. They and ε are means over polarisations. The film is free-standing and has that mean ε, and the sunlight is AM1.5G. The sphere is far smaller than the wavelength, and a value for a range is a mean over photon energy.", "The lowest plasmon is taken as the first energy at which ε₁ rises through zero with an ε₂ under 2, or under 5 if that zero is sharp. The strongest peak of energy loss can lie far higher. Over 8 eV ε₁ often grazes zero, so the plasmon can be many eV wide, and another zero could have counted. Its energy hasn't been tested against measurement."], "values": {"unscreened_plasma_energy_of_free_electrons_eV": 4.47, "least_unscreened_plasma_energy_over_polarisations_eV": 4.19, "polarisation_of_plasmon_and_onset": "none, as they are those of the mean ε", "lowest_plasmon_eV": 13.09, "interband_onset_eV": null, "reflectance_percent": {"450 nm": 54, "550 nm": 57, "633 nm": 54, "650 nm": 53}, "permittivity_at_633_nm": {"ε1": 17, "ε2": 27}, "interband_ε2": {"0.5 eV": 77, "0.75 eV": 34, "1 eV": 21, "1.25 eV": 22, "1.5 eV": 21, "2 eV": 28, "3 eV": 23, "5 eV": 15}, "colour_CIELAB": {"L*": 80, "a*": -1, "b*": 2, "C*": 2}, "sunlight_absorbed_by_an_opaque_piece_percent": 43, "daylight_through_a_10_nm_film_percent": 13, "width_of_hyperbolic_range_eV": 0.0, "absorption_of_a_small_sphere_in_water_um2_per_um3": {"400 to 700 nm": 8.7, "700 to 1350 nm": 4.8}, "mean_interband_ε2_from_800_to_2500_nm": 30}, "structure": {"cell": {"a": 2.964, "c": 17.523}, "sites": [["Zr", "1a", 0, 0, 0], ["Ti", "2g", 0, 0, 0.2064], ["Ti", "2g", 0, 0, 0.4017], ["Ir", "1d", 0.5, 0.5, 0.5], ["Ir", "2h", 0.5, 0.5, 0.1175], ["Ir", "2h", 0.5, 0.5, 0.3012]], "relaxed_in": "r²SCAN", "starting_structure": "a calculated one from the Alexandria database"}, "ground_state": {"method": "r²SCAN", "program": "dft", "energy_above_hull_meV_per_atom": 38, "magnetic_order": "none"}, "notes_on_the_results": {"notes": ["The free electrons' plasma energy is 4.47 eV (4.6 across c and 4.2 along c). The mean ε₁ first rises through zero at 1.06 eV, but with an ε₂ of 22 that is too damped to count as a plasmon. The lowest zero that is sharp, or has little loss, is the plasmon at 13.09 eV.", "Up to 8 eV, the mean ε₂ of the transitions between bands has a local peak of 33 at 2.2 eV. It is already over 1 at 0.3 eV, the lowest energy that is looked at, so no onset is given. A clear window, in which it stays under 1 just above the plasmon, is looked for only where the plasmon lies under 5 eV.", "At 633 nm, depending on the polarisation, it reflects 56% across c and 51% along c, a contrast of 5 points.", "The absorption of a small sphere of it in water has no strong, clear peak between 0.5 and 5 eV, but rises to 36 μm² per μm³ by 5 eV. The sphere's plasmon needs ε₁ near −3.5 and a small ε₂.", "From 2.48 eV to 4.16 eV, ε₁ is negative for one polarisation and positive for another, and that is the widest of several such stretches. But to count as hyperbolic it has to be larger in size than ε₂ in both, and no such range is 0.05 eV wide. Within that stretch it comes nearest at 3.51 eV, where ε is −5.7 + 20i across c and 7.2 + 25i along c."]}, "run_times": {"this_property": ["r²SCAN single point with independent-particle optics (10 atoms, 484 k-points, 242-point k-mesh for the optics, 173 bands, k·p interpolation between the k-points): 2.0 min on 4 vCPUs (AMD EPYC)."]}}